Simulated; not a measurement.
{"formula": "AgAuIn2O4", "space_group": "P-6m2", "property": "Seebeck coefficient against doping and temperature", "of": {"carriers": "electrons"}, "method": {"name": "Boltzmann equation at a constant relaxation time, on r²SCAN's bands with spin–orbit coupling", "program": "The DFT code and BoltzTraP2 26.3.1", "known_error": "In our tests on six undoped semimetals at 300 K, it had the wrong sign in four, and missed the measured coefficients by 9 to 177 μV/K. In later tests with the DFT code on ScAs and WSi₂, whose bands overlap by over 1 eV, it had the right signs, and missed their small coefficients by up to 7 μV/K. Our only test on a doped crystal whose bands overlap by over 0.1 eV in r²SCAN was Cu₃SbSe₄, which is really a semiconductor, and there it missed measured coefficients by up to 340 μV/K. Our checks add no k-points between the lines that a note describes, so a value can occasionally be off by several times what they show, above all where many bands cross near an edge, as in a supercell."}, "notes": ["Each mass is that of one parabolic band with as many electrons and the same conductivity or Seebeck coefficient. Those are of the electrons alone, and count the undoped crystal's own among them.", "The values without an axis are for grains of all orientations side by side.", "While one sign of carrier conducts, the coefficient depends on how the relaxation time changes with energy, and not on its length. The second set of values has scattering in proportion to the density of states, which in doped crystals missed measurements by more, nearly always falling short, and sometimes had the wrong sign. Among undoped semimetals it had the measured sign in CoSi, NbP, NbAs, TaAs and ScAs, but on r²SCAN's bands not in Fe₂VAl.", "Doping only moves the Fermi level in the static crystal's bands, which is crude at 10²¹ per cm³. Phonon drag and polarons are left out, and whether the crystal can be so doped or so heated isn't calculated.", "The remaining notes are on the crystal's structure and ground state.", "r²SCAN puts Cu's and Ag's filled d levels too high, so such a compound's gap is typically 0.8 to 1.5 eV too narrow, and can close."], "caution": "Some of these results are doubtful; see the notes after them.", "structure": {"cell": {"a": 3.301, "c": 12.506}, "sites": [["Ag", "1a", 0, 0, 0], ["Au", "1d", "1/3", "2/3", 0.5], ["In", "2i", "2/3", "1/3", 0.2519], ["O", "2g", 0, 0, 0.1667], ["O", "2h", "1/3", "2/3", 0.336]], "relaxed_in": "r²SCAN", "starting_structure": "a calculated one from the Open Quantum Materials Database"}, "values": {"net_doping_per_cm3": [1e+18, 1e+19, 1e+20, 1e+21], "seebeck_coefficient_microvolt_per_K": {"300 K": [62, 53, -35, null], "600 K": [35, 30, -17, null], "900 K": [22, 19, -9, null]}, "seebeck_coefficient_with_scattering_by_density_of_states_microvolt_per_K": {"300 K": [-64, -61, -33, null], "600 K": [-61, -60, -48, null], "900 K": [-58, -57, -51, null]}, "seebeck_coefficient_by_axis_microvolt_per_K": {"a": {"300 K": [104, 94, -26, null], "600 K": [77, 71, 8, null], "900 K": [59, 55, 18, null]}, "c": {"300 K": [-72, -70, -51, null], "600 K": [-90, -89, -75, null], "900 K": [-91, -90, -78, null]}}, "conductivity_over_relaxation_time_1e18_per_ohm_m_s": {"300 K": [6.3, 6.2, 7.2, null], "600 K": [10, 10, 11, null], "900 K": [15, 15, 15, null]}, "conductivity_over_relaxation_time_by_axis_1e18_per_ohm_m_s": {"a": {"300 K": [7.2, 7.0, 7.0, null], "600 K": [12, 12, 11, null], "900 K": [17, 16, 16, null]}, "c": {"300 K": [4.6, 4.7, 7.6, null], "600 K": [7.7, 7.9, 10, null], "900 K": [11, 11, 12, null]}}, "undoped_seebeck_coefficient_microvolt_per_K": {"300 K": 63, "600 K": 36, "900 K": 23}, "undoped_seebeck_coefficient_with_scattering_by_density_of_states_microvolt_per_K": {"300 K": -64, "600 K": -61, "900 K": -58}, "undoped_seebeck_coefficient_by_axis_microvolt_per_K": {"a": {"300 K": 105, "600 K": 78, "900 K": 59}, "c": {"300 K": -72, "600 K": -91, "900 K": -91}}, "undoped_conductivity_over_relaxation_time_1e18_per_ohm_m_s": {"300 K": 6.4, "600 K": 10, "900 K": 15}, "undoped_conductivity_over_relaxation_time_by_axis_1e18_per_ohm_m_s": {"a": {"300 K": 7.3, "600 K": 12, "900 K": 17}, "c": {"300 K": 4.5, "600 K": 7.7, "900 K": 11}}, "undoped_carriers_of_each_sign_per_cm3": {"300 K": 6.1e+19, "600 K": 1.1e+20, "900 K": 1.7e+20}, "fermi_level_above_the_conduction_band_bottom_eV": {"300 K": [0.14, 0.14, 0.2, null], "600 K": [0.2, 0.2, 0.24, null], "900 K": [0.25, 0.25, 0.28, null]}, "conductivity_mass_in_electron_masses": {"300 K": [0.41, 0.41, 0.43, null], "600 K": [0.44, 0.44, 0.45, null], "900 K": [0.47, 0.47, 0.48, null]}, "seebeck_mass_in_electron_masses": {"300 K": [0.39, 0.39, 0.4, null], "600 K": [0.39, 0.39, 0.39, null], "900 K": [0.39, 0.39, 0.38, null]}, "highest_power_factor_over_relaxation_time_1e10_W_per_m_K2_s": {"300 K": 1.5, "600 K": 3.6, "900 K": 5.1}, "doping_at_that_power_factor_per_cm3": {"300 K": 2e+20, "600 K": 3e+20, "900 K": 5e+20}, "seebeck_coefficient_at_that_power_factor_microvolt_per_K": {"300 K": -38, "600 K": -46, "900 K": -46}, "overlap_of_these_bands_eV": 0.1}, "ground_state": {"method": "r²SCAN", "program": "dft", "energy_above_hull_meV_per_atom": 19, "magnetic_order": "none"}, "notes_on_the_results": {"notes": ["The undoped crystal's own electrons and holes change the coefficient by 10 μV/K or more up to 10²⁰ per cm³ at 300 K, up to 10²⁰ at 600 K and up to 10²⁰ at 900 K, and the second set's often at heavier doping and lower temperature too. Those values, of which some even have their sign reversed, hang on the overlap, and on giving electrons and holes the same relaxation time. r²SCAN can close a real gap. HSE06 gives these bands a gap of 0.59 eV.", "The bands have an overlap of 0.10 eV, against a gap or overlap of under 0.05 eV without spin–orbit coupling. A narrow gap or an overlap can change much with the method, and these results with it.", "The sums count the calculated bands' states within 1.2 eV of the band edges, with BoltzTraP2's limit on the Fermi function's argument (fd._FD_XMAX) set to 60. For the second set, our script finds the mean squared velocity at each energy in bins of 0.005 meV, on up to eight randomly shifted k-meshes.", "BoltzTraP2 interpolated the bands from 383 k-points that symmetry leaves distinct, and misses further points near the edges by about 1 meV. The crystal's lattice planes lie up to 12.5 Å apart, so each k-point near a band edge was put on a line of 12 across the zone, at right angles to those planes. As a check, the sums were repeated with lines of half as many, and with a Fourier series that is smoother from one line to the next, and on a coarser mesh of the interpolated bands, each time with other random shifts. That changes the given tables of Seebeck coefficients and conductivities by 1% or less, with a coefficient's size taken as at least 86 μV/K and at most 500.", "If the real crystal has a gap, even HSE06 may leave it too narrow or closed, since the structure was relaxed without one, which can move the bonds that set it.", "The undoped values hang on the overlap, and the coefficient above all on the assumption that electrons and holes have the same relaxation time. At 300, 600 and 900 K the two sets disagree even in its sign, so the bands alone don't settle it.", "A null Seebeck coefficient at one doping is where the Fermi level would lie over 0.5 eV beyond the overlap, which wasn't calculated.", "The highest power factor is sought among the dopings of 10¹⁷ to 10²¹ per cm³ that give the coefficient the carriers' own sign, and leave the Fermi level within 0.5 eV of the overlap. At 300, 600 and 900 K its coefficient is under 100 μV/K in size, so the carriers' own conduction of heat would leave a poor thermoelectric."]}, "run_times": {"this_property": ["r²SCAN+SOC single point with band energies, 3 runs (8 atoms, 588 k-points): from 26 s (bands at 32 k-points) to 43 s (bands at 175 k-points) on 16 vCPUs (Intel Xeon), summing to 1.7 min.", "r²SCAN+SOC single point with band energies (8 atoms, 588 k-points, bands at 103 k-points): 79 s on 4 vCPUs (Intel Xeon).", "BoltzTraP2, band interpolation and Boltzmann transport, 4 runs (8 atoms, 10 bands): from 11 s to 34 s (both of those: 383 irreducible k-points) on 4 vCPUs (AMD EPYC), summing to 72 s.", "Together these used 37 vCPU-minutes."]}}